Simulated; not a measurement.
{"formula": "Ca2MnCu3Ge4", "space_group": "P-4m2", "property": "magnetic moments under pressure", "method": {"name": "r²SCAN, from cells of slightly less and more volume with the shape and atoms relaxed, at 0 K", "program": "dft", "known_error": "In our tests of r²SCAN on three strongly magnetic metals, the net moment's fall with pressure was within 12% of the measured one in two of them, but three times too small in YFe₂, and in 29 crystals whose d ln m/d ln V was 1 or more, another meta-GGA found no magnetic order in half, and typically differed by a factor of two in the rest."}, "notes": ["The remaining notes are on the crystal's structure and ground state.", "r²SCAN can give a metal moments that are too large, or that the real one lacks, and can choose the wrong order."], "caution": "The crystal's structure or ground state is in some doubt; see the notes after the results.", "structure": {"cell": {"a": 4.099, "c": 10.491}, "sites": [["Ca", "2g", 0, 0.5, 0.2517], ["Mn", "1a", 0, 0, 0], ["Cu", "1b", 0.5, 0.5, 0], ["Cu", "2g", 0, 0.5, 0.6337], ["Ge", "1c", 0.5, 0.5, 0.5], ["Ge", "1d", 0, 0, 0.5], ["Ge", "2g", 0, 0.5, 0.8637]], "relaxed_in": "r²SCAN", "starting_structure": "a calculated one from the Alexandria database"}, "values": {"log_moment_slope_with_log_volume": 0.6, "hydrostatic_bulk_modulus_GPa": 81.7}, "ground_state": {"method": "r²SCAN", "program": "dft", "energy_above_hull_meV_per_atom": 39, "magnetic_order": "ferromagnetic", "kind_of_order_is_decided_in_this_method": false}, "notes_on_the_results": {"notes": ["With 2% less and more volume (steps of 0.02 in ln V), and the shape and atoms relaxed, in the same magnetic order, the pressure changes by +1.72 and −1.55 GPa, which is a bulk modulus of 81.7 GPa. Each 1% of volume changes a by 0.38% and c by 0.25%.", "The integral of the spin density's size, which is 0.46 μB per atom, changes by −1.23% when squeezed and by +1.19% when stretched, so d ln m/d ln V is 0.60. The net moment changes by −0.026 and +0.028 μB per formula unit.", "The remaining notes are on the crystal's structure and ground state.", "The magnetic order is undecided, since the lowest states are too close to rank with confidence."]}, "run_times": {"this_property": ["r²SCAN relaxation in a fixed cell, 7 runs (10 atoms, 486 k-points, spin-polarised): from 16 s (2 steps) to 56 s (3 steps) on 16 vCPUs, summing to 3.9 min."]}}